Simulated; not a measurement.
{"formula": "Pd2CrO6", "space_group": "P-1", "property": "lattice thermal conductivity", "of": {"temperature_K": 300}, "method": {"name": "the phonons' Boltzmann equation with three-phonon, four-phonon and isotope scattering but none by spins, and wave-like tunnelling between branches, on forces from r²SCAN+rVV10", "program": "The DFT code, phono3py 4.13 and FourPhonon 1.3, with our own scripts for the force constants", "known_error": "In our test of r²SCAN+rVV10 near 300 K on 14 crystals of layers or chains, and none of molecules, it was typically a factor of 1.4 from the measured value, and mostly too high. None of those was a metal or a magnet, or held hydrogen."}, "notes": ["The conductivity is a mean over directions, for the perfect lattice as it is at 0 K, whether or not that survives to this temperature.", "The force constants were fitted to the forces in 158 randomly displaced supercells, without the long-range forces of Born charges, for which the crystal's gap in r²SCAN+rVV10 is too narrow.", "Across weak bonds the value is the least sure: in three layered crystals, other random supercells moved it by 11 to 24%, and the ratio of the best direction to the worst by up to 37%.", "The forces are those of the ferromagnetic state that was calculated, at 0 K. Heat that the spins carry is left out, and so is their scattering of phonons. That scattering would lower the lattice's part, above all where the spins are disordered. In our test at 300 K, MnF₂, MnO and MnTe, and NiO and Fe₂O₃ with a U, came out at 0.7 to 1.4 times their measured conductivities, but Cr₂O₃ at 3.4 times.", "The strongest bonds set the cubic forces' share, which says little of a loosely held atom.", "The carriers' medians are weighted by the heat that each mode carries, and that of the free path needn't be the product of the other two. These medians follow whichever modes still carry the heat, so more scattering can raise them.", "The carriers' speed along a direction is only its part that way, and the figures that name no direction are of the mean.", "Branches are counted from the lowest at each wavevector.", "The phonons' mesh has 1,071 wavevectors, and a listed mode's share of the heat is that of all its equivalent wavevectors together. The modes nearest Γ also stand for the longer waves that the mesh misses, so their shares, and those of the lowest frequencies, depend on the mesh.", "Tunnelling between branches is in the conductivity, and is left out of the shares of the heat and of the medians.", "The grains' walls are taken to scatter every phonon. The values by axis within one grain include tunnelling.", "The crystal is taken as perfectly ordered, and any mixing of its elements on one kind of site, as in a solid solution, would usually lower the conductivity, and greatly if their masses differ widely.", "An element's sites are numbered in the order in which the structure lists them.", "The heat capacity and the diffusivity too are the vibrations' alone.", "Wavevectors q are in the reciprocal axes of the conventional cell.", "The remaining notes are on the crystal's structure and ground state.", "The crystal's structure is within 0.1 Å of space group C2/m.", "Without a U, the gap in r²SCAN+rVV10 of a compound with moments on an open d shell can be several times too narrow.", "r²SCAN+rVV10 can choose the wrong magnetic order, or give one to a crystal that really has none."], "caution": "The crystal's structure or ground state is in some doubt; see the notes after the results.", "values": {"conductivity_W_per_m_K": 22, "conductivity_by_axis_W_per_m_K": {"a": 34, "b": 12, "c": 18}, "principal_conductivities_W_per_m_K": [2.6, 28, 34], "isotopically_pure_conductivity_W_per_m_K": 22, "conductivity_in_100_nm_grains_W_per_m_K": 13, "conductivity_by_axis_within_one_100_nm_grain_W_per_m_K": {"a": 22, "b": 7.4, "c": 10}, "frequency_below_which_heat_is_carried_in_100_nm_grains_cm-1": {"50%": 120, "90%": 242}, "percent_of_heat_by_the_lowest_three_branches_in_100_nm_grains": 51, "lattice_thermal_diffusivity_mm2_per_s": 8.0, "isochoric_heat_capacity_MJ_per_m3_K": 2.69, "heat_carriers": {"median_free_path_nm": 41, "median_speed_km_per_s": 4.2, "median_lifetime_ps": 9.6, "percent_of_heat_capacity_that_carries_half_the_heat": 2.2}, "heat_carriers_along_the_best_direction": {"median_speed_km_per_s": 3.9, "median_lifetime_ps": 8.4, "percent_of_heat_capacity_that_carries_half_the_heat": 1.7}, "heat_carriers_along_the_worst_direction": {"median_speed_km_per_s": 1.6, "median_lifetime_ps": 30, "percent_of_heat_capacity_that_carries_half_the_heat": 0.18}, "frequency_below_which_heat_is_carried_cm-1": {"50%": 95, "90%": 217}, "percent_of_heat_by_frequency_cm-1": {"0 to 50": 21, "50 to 100": 32, "100 to 150": 22, "150 to 200": 12, "200 to 250": 8, "250 to 300": 3, "over 300": 3}, "percent_of_heat_by_branch": {"1": 10, "2": 23, "3": 31, "4": 12, "5": 10, "6": 5, "7 to 27": 9}, "modes_that_carry_the_most_heat": [{"branch": 3, "at": "q = (0, 1/9, 0)", "equivalent_wavevectors": 2, "frequency_cm-1": 37, "speed_km_per_s": 7.2, "lifetime_ps": 90, "percent_of_heat": 3.0}, {"branch": 3, "at": "q = (1/17, 0, 0)", "equivalent_wavevectors": 2, "frequency_cm-1": 52, "speed_km_per_s": 7.6, "lifetime_ps": 57, "percent_of_heat": 2.1}, {"branch": 2, "at": "q = (0, 1/9, −1/7)", "equivalent_wavevectors": 2, "frequency_cm-1": 21, "speed_km_per_s": 4.1, "lifetime_ps": 180, "percent_of_heat": 2.0}, {"branch": 3, "at": "q = (1/17, 1/9, −1/7)", "equivalent_wavevectors": 2, "frequency_cm-1": 54, "speed_km_per_s": 6.8, "lifetime_ps": 65, "percent_of_heat": 1.8}, {"branch": 3, "at": "q = (0, 0, 1/7)", "equivalent_wavevectors": 2, "frequency_cm-1": 47, "speed_km_per_s": 7.3, "lifetime_ps": 40, "percent_of_heat": 1.6}, {"branch": 2, "at": "q = (1/17, 0, −1/7)", "equivalent_wavevectors": 2, "frequency_cm-1": 35, "speed_km_per_s": 4.3, "lifetime_ps": 84, "percent_of_heat": 1.1}, {"branch": 3, "at": "q = (1/17, −1/9, 1/7)", "equivalent_wavevectors": 2, "frequency_cm-1": 60, "speed_km_per_s": 6.9, "lifetime_ps": 38, "percent_of_heat": 0.9}, {"branch": 2, "at": "q = (1/17, −1/9, 0)", "equivalent_wavevectors": 2, "frequency_cm-1": 33, "speed_km_per_s": 4.2, "lifetime_ps": 91, "percent_of_heat": 0.9}], "heat_capacity_weighted_anharmonic_linewidth_percent_of_frequency": 1.4, "cubic_forces_at_classical_thermal_displacements_percent_of_harmonic": 15, "four_phonon_percent_of_heat_carrying_phonons_scattering": 9, "tunnelling_percent_of_conductivity": 1}, "structure": {"cell": {"a": 2.981, "b": 5.527, "c": 6.3, "alpha": 95.58, "beta": 103.65, "gamma": 90.69}, "sites": [["Pd", "2i", 0.3386, 0.669, 0.6703], ["Cr", "1a", 0, 0, 0], ["O", "2i", 0.1475, 0.0892, 0.3124], ["O", "2i", 0.1744, 0.5736, 0.3447], ["O", "2i", 0.5022, 0.778, 0.9926]], "relaxed_in": "r²SCAN+rVV10", "starting_structure": "a calculated one from the Alexandria database"}, "ground_state": {"method": "r²SCAN+rVV10", "program": "dft", "energy_above_hull_meV_per_atom": 127, "magnetic_order": "ferromagnetic", "kind_of_order_is_decided_in_this_method": false}, "notes_on_the_results": {"notes": ["The direction of the lowest principal value lies 38° from b.", "The conductivity would be 11% higher without four-phonon scattering, and 2% lower in the relaxation-time approximation.", "Our own correction for the longest sound waves, which phono3py's mesh samples poorly, gives 9% of the conductivity.", "By the fitted force constants, the lowest optical mode at Γ is 128 cm⁻¹, with 78% of its kinetic energy on Pd and 22% on O (10% on O1); and the lowest mode of the waves that double the cell, at q = (0, 1/2, 1/2), is 37 cm⁻¹, with 59% of its kinetic energy on Pd, 26% on O and 15% on Cr. Under 40 cm⁻¹ the fit can be off by tens of cm⁻¹, and can hide a weak instability. A mode can be low because its atoms are heavy, so these shares needn't show which atom is held most loosely.", "A separate calculation of its harmonic spectrum, by frozen waves, found no imaginary mode at its own wavevectors.", "The remaining notes are on the crystal's structure and ground state.", "The magnetic order is undecided, since the lowest states are too close to rank with confidence.", "The gap depends on the order: in r²SCAN+rVV10 and on the same k-points, another state, with opposed spins and no net moment, has a gap that is 0.10 eV wider."]}, "run_times": {"this_property": ["Drawing of randomly displaced supercells: 1 s on 4 vCPUs (Intel Xeon).", "r²SCAN+rVV10 single point, 162 runs (spin-polarised): from 20 s (27 atoms, 54 k-points) to 3.4 min (45 atoms, 100 k-points) on 16 vCPUs, summing to 2.7 h.", "phono3py and FourPhonon, phonon Boltzmann transport with three-phonon scattering and randomly sampled four-phonon processes, after a fit of force constants to given forces (9 atoms, 1,071 three-phonon q-points): 10 min on 16 vCPUs (AMD EPYC).", "Together these used 46 vCPU-hours."]}}